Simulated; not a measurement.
{"step": "NH2N* → NHN* + H*", "face": "Rh(211)", "about": "Part of a network of reactions for the thermal atomic layer deposition of Rh on itself. The slab was cut from the crystal at rev-vdW-DF2's lattice (a = 3.811 Å), and is 8.4 Å thick, with its lowest 50% of atoms held. It has (111) terraces three atoms wide, between (100) steps. In rev-vdW-DF2's tests of this slab with Cl, CO and an adatom, a finer k-mesh than the energies' moved an energy of adsorption by up to 0.02 eV (1.3%), a wider cell (where the site was the same) by 0.006 eV (0.4%), and more held layers by 0.03 eV (1.7%), where the percentages are of those energies' mean size. The clean slab has no moment in rev-vdW-DF2, but r²SCAN+rVV10 has a magnetic state that is 2 meV an atom lower, which isn't used.", "method": "Plane-wave PAW DFT in our DFT code. rev-vdW-DF2 made the structures and vibrations, from starts that learned potentials proposed, and r²SCAN+rVV10, optB88-vdW and RPBE are single points on those structures. optB88-vdW is close kin to rev-vdW-DF2, so their agreement shows little, and RPBE has no dispersion, so it binds large fragments too weakly. A star marks what is adsorbed. Each fragment is alone in its cell on a clean face, where a film that grows is crowded and rough. Energies are electronic, with no zero-point energy unless they say so. The slab is Rh72, with its lowest 36 atoms held, in a cell of 1.07 nm² by 25 Å, with a dipole correction. Its k-mesh is 2×2 shifted for structures and 3×3 for energies, which are extrapolated from a Gaussian smearing of 0.2 eV. Each energy had a search for lower electronic states. rev-vdW-DF2's also tested for a magnet, and the other methods have spin only where it found one. Wavenumbers are with the slab held still, so by the reduced mass the stretch of a bond to one of its atoms is too low, by up to about half where that atom is much the lighter. Reactants and products are each at their lowest found, and apart, from runs that aren't among those timed here. Atoms count as bonded within 1.22 times the sum of their covalent radii plus 0.1 Å, and hollows of different stacking aren't told apart.", "search": "The learned potential PET-MAD began 18 scans and 40 guesses with the bonds half made, and refined the lowest, which it also tried at 24 other places. Another learned potential climbed from 32 copies of the lowest tops. DFT tried 2 of the lowest paths, and a lower one may exist. Moves between sites and conformers are taken to be faster than the step. One calculator jumped between all these structures, which is the likely cause of any warning on its trajectory's energy.", "known_errors": ["Against 15 barriers of small molecules on Ru, Rh, Ir and NiAl, derived from measurements (three are those of functionals that match molecular beams, one of them RPBE), the mean absolute error was 0.41 eV (46% of the mean size) in rev-vdW-DF2, 0.50 (55%) in r²SCAN+rVV10, 0.35 (39%) in optB88-vdW and 0.16 (18%) in RPBE. On average rev-vdW-DF2 put the 7 from the gas 0.56 eV (77%) too low, the 5 splittings on the surface 0.29 eV (31%) too low and the 3 recombinations 0.28 eV (22%) too high. In rev-vdW-DF2, 29 differences between them of over 0.2 eV (0.87 on average) were 58% off, and 86% had the right sign. So rev-vdW-DF2 missed our pass mark (0.2 eV and 25%, with differences under 50% off and 85% right in sign). RPBE met it. Trends between faces are barely tested. No measured case had a halogen, a precursor or a large ligand, or was on Mo or a silicide.", "A random 162 steps were searched again on PET-MAD alone, about three times as hard and from another seed. In rev-vdW-DF2 its top was over 0.1 eV lower (about 14% of a typical barrier) in 24, and that much higher in 11. Only 10 of the lower ones were converged saddles that lead to the products, and those were at most 0.5 eV lower.", "As a test of the program alone, VASP made r²SCAN+rVV10 single points on the same structures for 1099 steps of smaller fragments without spin. Its barriers differed from our DFT code's by a mean 0.004 eV (0.6% of their mean size), and by at most 0.03."], "outcome": "The top is a saddle that was converged on DFT's forces, with a negative curvature along its mode. DFT relaxations from its two sides gave the structures before and after it. Those could stop at 0.05 eV/Å, so either may be a shelf and no true minimum.", "top_above_the_reactants_eV": {"rev-vdW-DF2": 0.58, "r²SCAN+rVV10": 0.59, "optB88-vdW": 0.6, "RPBE": 0.68, "range": "0.10 eV, 16% of their mean size (0.02 eV without RPBE)"}, "reaction_energy_eV": {"rev-vdW-DF2": -0.55, "r²SCAN+rVV10": -0.75, "optB88-vdW": -0.46, "RPBE": -0.19, "range": "0.56 eV, 115% of their mean size (0.29 eV without RPBE)", "signs": "agree"}, "rates": {"about": "By transition-state theory, at kT/h over the highest in free energy of the top and the two sides, with no tunnelling, diffusion or count of equivalent paths. Where two fragments meet, a constant is per site, and is to be multiplied by both coverages. The adsorbate's atoms vibrate harmonically on a rigid slab, with imaginary modes and those under 50 cm⁻¹ raised to that, which understates the entropy of what is loosely bound.", "°C": [200, 300, 400], "forward": {"rev-vdW-DF2_zero_point_change_to_the_top_eV": -0.21, "rev-vdW-DF2_prefactor_over_the_top_at_300_°C_per_s": "1.8e+12", "log10_rate_constant_per_s": {"rev-vdW-DF2": [8.3, 9.0, 9.5], "r²SCAN+rVV10": [8.2, 8.9, 9.5], "optB88-vdW": [8.1, 8.8, 9.4], "RPBE": [7.2, 8.1, 8.7], "range": [1.1, 0.9, 0.8], "range_without_RPBE": [0.2, 0.2, 0.1]}}, "backward": {"rev-vdW-DF2_zero_point_change_to_the_top_eV": -0.07, "rev-vdW-DF2_prefactor_over_the_top_at_300_°C_per_s": "2.0e+13", "log10_rate_constant_per_s": {"rev-vdW-DF2": [2.0, 4.0, 5.5], "r²SCAN+rVV10": [-0.3, 2.2, 3.9], "optB88-vdW": [2.7, 4.6, 6.0], "RPBE": [4.7, 6.3, 7.4], "range": [5.0, 4.1, 3.5], "range_without_RPBE": [3.0, 2.4, 2.1]}}}, "in_rev-vdW-DF2": {"apart": {"NH2N*": "N to 2 Rh", "H*": "H to 2 Rh", "NHN*": "N to 3 Rh; N to 2 Rh"}, "along_the_path": {"before": {"eV_against_the_top_on_the_structures_mesh": -0.58, "parting_N2–H4_Å": 1.02, "bonded": "N to 2 Rh"}, "top": {"eV_against_the_top_on_the_structures_mesh": 0.0, "parting_N2–H4_Å": 1.52, "bonded": "N to 2 Rh; H to 1 Rh"}, "after": {"eV_against_the_top_on_the_structures_mesh": -0.58, "parting_N2–H4_Å": 3.94, "bonded": "N to 2 Rh; H to 3 Rh"}}, "at_the_top": {"bonds_to_the_slab_Å": {"N1–Rh(s)": [1.95, 1.96], "H4–Rh(s)": [1.73]}, "own_bonds_Å": {"N1–N2": 1.26, "N2–H3": 1.04}, "bader_charge_e": -0.32, "bader_charges_e": {"N1": -0.4, "N2": -0.4, "H3": 0.38, "H4": 0.1}, "work_function_eV": {"clean": 5.15, "with_it": 5.02}, "d_band_centre_of_the_bonded_atoms_when_clean_eV": -1.69, "largest_move_of_a_slab_atom_Å": 0.12, "wavenumbers_cm-1": "714i 176 226 330 390 444 659 698 795 1209 1418 3203", "structure_Å": "N1 0.00 0.00 1.12; N2 0.74 0.88 1.64; H3 0.20 1.69 2.01; H4 1.63 1.56 0.61; Rh(s) -1.66 0.12 0.08; Rh(s) 0.47 -1.58 0.08; Rh(s) 2.16 2.61 -0.65"}}, "run_times": ["a search for a fragment's poses with the learned potential PET-MAD (76 atoms): 179 s on 16 vCPUs (AMD EPYC).", "a search for a step's saddles with the learned potential PET-MAD (76 atoms): 1,043 s on 16 vCPUs (AMD EPYC).", "rev-vdW-DF2 search for a saddle and its ends in our DFT code, with the learned potential PET-MAD choosing the steps (76 atoms): 775 s on 16 vCPUs (AMD EPYC).", "rev-vdW-DF2 relaxation of a slab in our DFT code (72 atoms): 34 s on 16 vCPUs (AMD EPYC).", "rev-vdW-DF2 single point on a slab in our DFT code, with a search for lower electronic states, 3 runs (72 to 76 atoms): 25 to 565 s each on 16 vCPUs (AMD EPYC, Intel Xeon).", "r²SCAN+rVV10 single point on a slab in our DFT code, with a search for lower electronic states, 2 runs (72 to 76 atoms): 122 to 248 s each on 16 vCPUs (AMD EPYC, Intel Xeon).", "optB88-vdW single point on a slab in our DFT code, with a search for lower electronic states, 2 runs (72 to 76 atoms): 38 to 47 s each on 16 vCPUs (AMD EPYC).", "RPBE single point on a slab in our DFT code, with a search for lower electronic states, 2 runs (72 to 76 atoms): 29 to 131 s each on 16 vCPUs (AMD EPYC, Intel Xeon).", "searches for saddles and their ends with a learned potential, and not DFT (76 atoms): 26 s on one shared H100.", "rev-vdW-DF2 force constants of an adsorbate by finite differences in our DFT code (76 atoms): 558 s on 16 vCPUs (Intel Xeon)."]}